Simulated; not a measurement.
{"formula": "ZrRuZn2", "space_group": "Pmmn", "property": "Bader charges", "method": {"name": "r²SCAN, with Bader's analysis of the density", "program": "our DFT code", "known_error": "In our tests on over 100 crystals, our DFT code's and VASP's mean charges of an element differed by 0.01 e in the median, and by about 0.3 e at most, in perchlorates, where our DFT code's match a calculation with all the electrons."}, "notes": ["A Bader charge is not an oxidation state: in a salt it's usually smaller, and in an alloy it also counts how the atoms share the space.", "Our own script averages the atoms' charges, and gives any maximum of the density on a bond between two like atoms of a non-metal or metalloid to those atoms.", "Electrons between the atoms, as in an electride, count as an atom's unless the density has a maximum there."], "structure": {"origin_choice": 2, "cell": {"a": 4.576, "b": 5.487, "c": 4.96}, "sites": [["Zr", "2a", 0.25, 0.25, 0.1325], ["Ru", "2b", 0.25, 0.75, 0.1755], ["Zn", "4e", 0.25, 0.505, 0.6466]], "relaxed_in": "r²SCAN", "starting_structure": "a calculated one from the Alexandria database"}, "values": {"mean_charges_e": {"Zr": 1.51, "Ru": -1.13, "Zn": -0.19}, "mean_basin_volumes_Å3": {"Zr": 13.4, "Ru": 20.1, "Zn": 14.4}}, "ground_state": {"method": "r²SCAN", "program": "our DFT code", "energy_above_hull_meV_per_atom": 121, "magnetic_order": "none"}, "run_times": {"this_property": ["Our DFT code, r²SCAN single point with Bader charges (8 atoms, 720 k-points): 64 s on 4 vCPUs (Intel Xeon)."]}}